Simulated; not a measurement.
{"material": "amorphous SiO₂/largely crystalline HfO₂ with an oxide layer of 75% Pb and 25% Cs", "family": "dipole layers between amorphous silica and largely crystalline hafnia", "design": {"dopant": "Cs", "codopant": "Pb", "share": 75}, "added_cations_1e14_per_cm2": {"Cs": 1.81, "Pb": 5.44}, "method": "Learned potentials made this structure. NEP89 quenched the two films, and PET-MAD relaxed them, and then, with every mass set to 25 u, melted the middle of the stack at 5000 K, held it at 3200 K for 4.5 ps, cooled it to 1400 K in 9 ps and then to 100 K, and relaxed it. r²SCAN at 500 eV (PAW, Γ point, dipole correction) then relaxed it for up to 12 steps, towards 0.12 eV/Å. Atoms tagged 0 stayed where the potentials put them, and those tagged 2 moved as one body. The undoped stacks' and crystalline oxides' values were calculated beforehand in the DFT code, with the same PAW files. A threshold shift is the vacuum step of a blank, which is the same stack with a layer of HfO₂, less this stack's.", "check_against_measurements": "This method missed its check: for six elements, differences between mean shifts were 0.32 V off, where 0.25 was allowed and predicting no change gives 0.44. That supports a large change's direction, and not its size. The other quantities are unchecked. No measured shift was compared for Cs. No measured shift was compared for Pb.", "limits": "There is no silicon channel, gate metal or fixed charge, and the layer was put at the interface by hand. The potentials have no explicit long-range electrostatics. PET-MAD's energies favour large dipoles more than r²SCAN's do, so it probably exaggerates differences between layers. The slab's free faces can set its gap. The melt's height is fixed by an assumed volume for each oxide, which the added thickness mostly repeats.", "note": "This is one small glass. Its step scatters from glass to glass by 0.6 to 1.2 V, depending on the layer, so only the mean of many is a prediction. A state's shares are as the DFT code divides it among the atoms, and another division would give other shares.", "zero_of_the_shifts": "The blank only adds HfO₂ to HfO₂, which should shift nothing, yet its vacuum step lies 0.26 ± 0.05 V from that of the stack with no layer, for an unknown cause. So the zero of these shifts is unsure by about that much, and those from the blank were mostly more negative than the measured ones.", "threshold_shift_of_all_cells_V": {"mean": -1.32, "standard_error": 0.08, "cells": 127, "mean_from_the_stack_with_no_layer": -1.052}, "r2SCAN": {"vacuum_step_hafnia_less_silica_eV": 0.296, "slab_gap_eV": 3.469, "highest_filled_state_shares": {"O": 0.79, "Si": 0.01, "Hf": 0.02, "Cs": 0.0, "Pb": 0.19}, "lowest_empty_state_shares": {"O": 0.41, "Si": 0.03, "Hf": 0.03, "Cs": 0.02, "Pb": 0.51}, "threshold_shift_V": -1.678, "largest_force_left_eV_per_angstrom": 0.145, "dopants": {"Cs": {"effective_coordination_number": 5.46, "oxygen_bond_angstrom": 3.141, "share_of_its_oxygens_on_Si": 0.82, "share_of_its_oxygens_on_Hf": 0.18}, "Pb": {"effective_coordination_number": 3.66, "oxygen_bond_angstrom": 2.337, "share_of_its_oxygens_on_Si": 0.25, "share_of_its_oxygens_on_Hf": 0.75}}, "Si_O_Si_bridges": 46, "oxygens_on_one_Si": 4, "O_O_bonds": 0}, "structure_from_the_learned_potentials": {"cell_angstrom": [10.5, 10.5, 30.0], "elements": "O O O O O O O O Si O Si O O O Si O Si O O Si O Si O O Si Si Si O O O Si O O O Si O Si O O O Si O O O O O O O O Si Si Si Si O Si O O O O Si O O Si O Si O Si O O O Si Si Hf O O Hf Hf O O O O Hf O O O O O Hf O Hf O O O O Hf O O Hf O Hf O Hf O O O O O O Hf O O O O Hf Hf Hf O Hf O O Hf O O O Hf O Hf O O O Hf Hf O O Hf O Hf O O O Hf O Hf O Cs Pb Pb O O Pb O O O O Cs Pb O Pb Pb", "tags": "001010101101101100101000000111100101010101101000101000101111001110101011212122221212212111121121211212122211222212112122112122122122112111121211111111111111111", "positions_angstrom": [[5.346, 7.885, 5.628], [6.791, 5.822, 6.029], [8.233, 9.55, 10.104], [0.037, 2.566, 6.844], [6.184, 6.234, 12.103], [3.437, 4.273, 8.263], [8.703, 5.561, 12.393], [1.665, 0.792, 5.876], [3.681, 9.079, 11.226], [6.829, 3.732, 12.538], [1.586, 2.216, 6.638], [7.379, 4.953, 10.17], [0.626, 10.215, 10.208], [2.336, 8.826, 7.374], [7.69, 0.51, 9.637], [1.887, 3.623, 10.136], [7.77, 0.373, 6.477], [4.191, 5.452, 6.005], [4.648, 3.947, 14.207], [1.474, 7.513, 7.851], [4.96, 2.02, 12.405], [8.383, 5.905, 6.298], [7.542, 0.557, 8.072], [5.347, 9.317, 7.825], [9.937, 8.491, 6.088], [5.214, 8.133, 8.939], [2.143, 9.734, 6.013], [0.584, 4.578, 12.274], [4.833, 8.459, 12.216], [3.867, 8.371, 9.785], [10.141, 0.832, 10.926], [5.153, 6.782, 8.024], [8.458, 3.424, 8.164], [3.846, 0.152, 11.083], [2.932, 2.97, 9.078], [6.323, 0.889, 10.405], [5.375, 6.476, 6.427], [7.558, 8.479, 12.374], [8.534, 5.994, 7.923], [2.175, 8.69, 11.685], [9.028, 3.075, 6.666], [6.341, 2.074, 14.696], [9.918, 4.505, 9.902], [8.937, 9.77, 6.178], [10.06, 8.084, 11.304], [9.098, 7.178, 5.552], [3.725, 9.862, 5.572], [1.899, 6.135, 7.071], [8.953, 1.451, 10.022], [8.52, 4.809, 9.034], [6.237, 7.79, 11.707], [2.922, 4.879, 6.832], [5.168, 9.394, 6.196], [10.449, 7.977, 7.543], [8.81, 9.088, 11.547], [0.84, 8.941, 5.309], [6.325, 7.933, 10.09], [0.318, 2.19, 11.451], [9.459, 10.473, 12.176], [0.464, 3.749, 10.889], [6.382, 10.398, 5.763], [2.355, 1.893, 8.025], [0.93, 8.626, 10.611], [4.206, 2.384, 9.864], [5.724, 2.987, 13.51], [8.192, 1.866, 5.969], [4.877, 1.397, 10.947], [2.261, 3.598, 6.04], [1.405, 7.544, 9.487], [8.988, 4.465, 5.814], [7.305, 5.068, 11.808], [10.005, 5.255, 13.36], [3.978, 2.386, 24.266], [1.522, 5.765, 19.038], [2.688, 4.139, 24.636], [5.545, 7.678, 19.344], [1.312, 4.138, 23.166], [0.19, 9.388, 22.869], [7.97, 5.881, 22.675], [7.964, 9.383, 22.675], [9.372, 2.809, 18.73], [3.974, 9.386, 24.266], [6.82, 2.542, 19.029], [5.443, 5.887, 22.868], [5.128, 7.636, 24.687], [6.764, 4.128, 21.04], [2.716, 9.386, 22.683], [5.47, 4.177, 19.346], [5.505, 7.774, 17.313], [0.195, 4.215, 19.442], [8.819, 0.8, 17.114], [7.934, 7.635, 24.627], [9.338, 0.816, 20.482], [6.842, 7.694, 21.005], [1.311, 7.639, 23.168], [9.331, 7.625, 20.672], [2.683, 0.636, 24.637], [2.816, 9.199, 20.545], [9.872, 9.412, 19.016], [3.98, 5.886, 24.264], [1.968, 0.561, 20.951], [6.563, 4.138, 23.161], [2.035, 8.66, 18.795], [10.375, 7.639, 24.691], [5.13, 4.137, 24.688], [2.686, 7.639, 24.639], [1.34, 2.512, 19.037], [4.277, 2.031, 19.382], [9.223, 9.386, 24.258], [2.72, 5.89, 22.682], [0.192, 2.389, 22.87], [5.439, 9.389, 22.871], [5.237, 3.989, 17.288], [9.224, 2.388, 24.259], [5.742, 0.683, 19.18], [10.309, 0.871, 18.467], [5.126, 0.638, 24.69], [2.683, 2.435, 20.515], [7.933, 0.639, 24.623], [10.373, 0.637, 24.687], [0.276, 7.531, 19.115], [6.812, 0.678, 20.977], [7.936, 4.14, 24.636], [4.068, 7.549, 20.815], [6.556, 0.638, 23.158], [7.966, 2.395, 22.675], [8.385, 9.444, 20.519], [0.195, 5.889, 22.875], [10.377, 4.136, 24.689], [4.506, 9.653, 19.546], [1.309, 0.638, 23.166], [9.224, 5.885, 24.261], [6.709, 5.87, 19.153], [7.059, 9.37, 18.96], [6.558, 7.638, 23.157], [4.236, 5.952, 18.905], [2.888, 5.898, 20.529], [1.496, 4.15, 21.065], [1.137, 0.399, 17.097], [2.718, 2.384, 22.684], [8.154, 5.94, 20.546], [5.44, 2.389, 22.87], [8.184, 2.487, 20.55], [9.316, 4.194, 20.911], [3.149, 5.801, 12.732], [9.341, 6.463, 15.885], [4.396, 2.291, 16.046], [9.483, 5.825, 18.881], [3.967, 4.16, 20.698], [7.245, 9.56, 16.644], [0.06, 6.632, 13.988], [1.489, 7.594, 21.017], [5.894, 0.742, 17.177], [0.308, 7.594, 17.036], [0.127, 1.582, 14.601], [2.039, 9.018, 16.618], [9.645, 4.304, 14.604], [4.313, 6.024, 16.647], [7.747, 2.768, 16.802]]}, "structure_after_r2SCAN": {"cell_angstrom": [10.5, 10.5, 30.0], "elements": "O O O O O O O O Si O Si O O O Si O Si O O Si O Si O O Si Si Si O O O Si O O O Si O Si O O O Si O O O O O O O O Si Si Si Si O Si O O O O Si O O Si O Si O Si O O O Si Si Hf O O Hf Hf O O O O Hf O O O O O Hf O Hf O O O O Hf O O Hf O Hf O Hf O O O O O O Hf O O O O Hf Hf Hf O Hf O O Hf O O O Hf O Hf O O O Hf Hf O O Hf O Hf O O O Hf O Hf O Cs Pb Pb O O Pb O O O O Cs Pb O Pb Pb", "tags": "001010101101101100101000000111100101010101101000101000101111001110101011212122221212212111121121211212122211222212112122112122122122112111121211111111111111111", "positions_angstrom": [[5.346, 7.885, 5.628], [6.791, 5.822, 6.029], [8.226, 9.557, 10.107], [0.037, 2.566, 6.844], [6.217, 6.252, 12.135], [3.437, 4.273, 8.263], [8.665, 5.306, 12.512], [1.665, 0.792, 5.876], [3.652, 9.032, 11.187], [6.577, 3.686, 12.298], [1.586, 2.216, 6.638], [7.396, 5.014, 10.16], [0.604, 10.243, 10.254], [2.336, 8.826, 7.374], [7.676, 0.51, 9.645], [1.858, 3.592, 10.094], [7.77, 0.373, 6.477], [4.191, 5.452, 6.005], [4.549, 3.749, 14.194], [1.474, 7.513, 7.851], [4.871, 1.832, 12.43], [8.383, 5.905, 6.298], [7.542, 0.557, 8.072], [5.347, 9.317, 7.825], [9.937, 8.491, 6.088], [5.214, 8.133, 8.939], [2.143, 9.734, 6.013], [0.662, 4.68, 12.197], [4.81, 8.459, 12.195], [3.847, 8.302, 9.759], [10.109, 0.865, 10.98], [5.153, 6.782, 8.024], [8.458, 3.424, 8.164], [3.79, 0.097, 10.958], [2.932, 2.97, 9.078], [6.283, 0.856, 10.369], [5.375, 6.476, 6.427], [7.535, 8.506, 12.375], [8.534, 5.994, 7.923], [2.154, 8.666, 11.683], [9.028, 3.075, 6.666], [6.588, 2.112, 14.48], [9.922, 4.529, 9.876], [8.937, 9.77, 6.178], [10.023, 8.088, 11.294], [9.098, 7.178, 5.552], [3.725, 9.862, 5.572], [1.899, 6.135, 7.071], [8.917, 1.463, 10.056], [8.52, 4.809, 9.034], [6.229, 7.797, 11.711], [2.922, 4.879, 6.832], [5.168, 9.394, 6.196], [10.449, 7.977, 7.543], [8.793, 9.112, 11.565], [0.84, 8.941, 5.309], [6.319, 7.946, 10.091], [0.275, 2.244, 11.47], [9.429, 10.488, 12.202], [0.468, 3.787, 10.875], [6.382, 10.398, 5.763], [2.355, 1.893, 8.025], [0.894, 8.638, 10.622], [4.2, 2.386, 9.869], [5.666, 2.902, 13.432], [8.192, 1.866, 5.969], [4.834, 1.34, 10.923], [2.261, 3.598, 6.04], [1.375, 7.572, 9.48], [8.988, 4.465, 5.814], [7.262, 5.026, 11.8], [10.081, 5.241, 13.36], [5.087, 2.298, 23.959], [2.61, 5.678, 18.712], [3.798, 4.052, 24.329], [6.621, 7.613, 19.079], [2.421, 4.05, 22.86], [1.299, 9.301, 22.563], [9.079, 5.794, 22.369], [9.074, 9.295, 22.368], [10.425, 2.748, 18.377], [5.084, 9.298, 23.96], [7.871, 2.452, 18.744], [6.552, 5.799, 22.562], [6.238, 7.548, 24.381], [7.871, 4.06, 20.734], [3.825, 9.299, 22.377], [6.567, 4.118, 19.07], [6.594, 7.695, 17.042], [1.281, 4.12, 19.119], [9.809, 0.662, 16.835], [9.043, 7.547, 24.321], [10.423, 0.753, 20.148], [7.942, 7.604, 20.698], [2.421, 7.551, 22.861], [10.428, 7.538, 20.365], [3.793, 0.549, 24.331], [3.886, 9.115, 20.23], [10.973, 9.34, 18.721], [5.089, 5.798, 23.957], [3.044, 0.469, 20.65], [7.672, 4.05, 22.854], [3.112, 8.583, 18.446], [11.484, 7.551, 24.385], [6.24, 4.049, 24.382], [3.795, 7.552, 24.333], [2.419, 2.418, 18.711], [5.331, 1.88, 19.091], [10.332, 9.298, 23.952], [3.829, 5.802, 22.376], [1.302, 2.301, 22.563], [6.548, 9.301, 22.564], [6.233, 3.912, 17.038], [10.334, 2.3, 23.953], [6.841, 0.573, 18.915], [11.33, 0.801, 18.12], [6.235, 0.55, 24.384], [3.752, 2.337, 20.21], [9.042, 0.551, 24.317], [11.482, 0.55, 24.381], [1.356, 7.451, 18.821], [7.919, 0.58, 20.68], [9.045, 4.052, 24.33], [5.14, 7.472, 20.533], [7.665, 0.55, 22.852], [9.076, 2.308, 22.369], [9.487, 9.364, 20.219], [1.304, 5.802, 22.568], [11.486, 4.048, 24.383], [5.589, 9.559, 19.262], [2.419, 0.55, 22.859], [10.334, 5.798, 23.955], [7.809, 5.79, 18.838], [8.149, 9.281, 18.664], [7.668, 7.55, 22.851], [5.33, 5.892, 18.646], [3.963, 5.809, 20.232], [2.582, 4.063, 20.743], [2.152, 0.35, 16.721], [3.827, 2.296, 22.378], [9.244, 5.853, 20.248], [6.549, 2.301, 22.564], [9.275, 2.416, 20.237], [10.42, 4.103, 20.597], [3.038, 6.058, 13.404], [9.915, 6.422, 16.054], [5.118, 2.103, 16.23], [10.558, 5.739, 18.576], [5.049, 4.061, 20.38], [8.269, 9.452, 16.332], [0.044, 6.689, 13.865], [2.578, 7.51, 20.692], [6.936, 0.647, 16.897], [1.247, 7.478, 16.73], [1.701, 2.107, 14.349], [2.956, 8.93, 16.269], [10.079, 4.259, 14.634], [5.346, 5.958, 16.416], [8.623, 2.581, 16.422]]}, "run_times": ["melt and quench of 2 cells with the learned potential PET-MAD, 64 runs (159 atoms): 3,173 to 6,071 s each on 4 vCPUs (AMD EPYC).", "r²SCAN relaxation, 127 runs (159 atoms): 117 to 1,198 s each on 16 vCPUs (AMD EPYC, Intel Xeon).", "HSE06 single point, 4 runs (159 atoms): 474 to 796 s each on 16 vCPUs (AMD EPYC, Intel Xeon)."]}